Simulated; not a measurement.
{"material": "amorphous Ta₀.₈Sr₀.₂O₂.₂ on GaN", "family": "amorphous insulators on GaN and silicon carbide", "design": {"channel": "GaN", "host": "Ta", "guest": "Sr", "share": 0.2, "nitrogen": 0}, "what": "one cell of amorphous Ta₀.₈Sr₀.₂O₂.₂", "formula": "Sr6Ta24O66", "method": "Quenched from the melt with the learned potential PET-MAD, which also gave the vibrations, and relaxed with its cell in r²SCAN (our DFT code). The gap with vibrations is from one snapshot, so its difference from the gap at rest is noisy. A gap is at Γ. It passes over one filled level for every 20 anions, and up to as many empty ones that are spread over fewer than ten atoms. The optical permittivity is from r²SCAN in VASP.", "check_against_measurements": {"summary": "Barriers for holes were compared with 18 photoemission values from three groups, mostly of simple oxides on GaN. A change of insulator within one group's values was 0.63 eV off, against 1.03 eV for predicting no change, but among the metal oxides alone it was hardly better than predicting no change. Barriers for electrons failed the same check (1.6 eV off, no better than no change), and oxynitrides, the interface's own dipole and the other properties are unchecked.", "properties": {"barrier for holes": {"bar": "missed, with an error in a change of 0.63 eV, where 0.5 was allowed and predicting no change gives 1.03", "least_change_taken_as_resolved": "0.65 eV"}}, "failed": {"barrier for electrons": "an error in a change of 1.63 eV, against a bar of 0.50 and 1.60 for predicting no change"}}, "known_limit": "Against 12 measured cases on GaN and SiC, ten of this method's conduction edges were within about 0.8 eV, as often high as low. MgO's was about 3 eV too low, and that of an oxide of Al and Ti 1.5 eV too high. So a change in the barrier for electrons between insulators was no better than predicting none.", "caveats": ["By our own rule, a cell is partly crystallised if its cations' strongest Bragg peak is over half a perfect crystal's. Glassy ones have 0.15 to 0.4 of it, and some lie between.", "The hybrid's gaps of these glasses can miss those of real films by about 2 eV either way. Silica's is 9.9 eV against a measured 8.9 (Afanas'ev and Stesmans, 2000), and MgO's barriers on GaN are 2.3 eV for holes and 0.1 for electrons, against a measured 1.2 and 2.8 (Supardan and colleagues, 2019)."], "quench_ps": 13.8, "partly_crystallised": false, "density_g_cm3": 6.502, "optical_permittivity_zz": 3.61, "gap_ev": {"r2scan": 3.928, "hse06": 5.008, "dielectric_dependent_pbe0": 6.03, "dielectric_dependent_pbe0_with_vibrations": 5.911}, "cations": {"Sr": {"anions_around": 5.833, "median_bond_angstrom": 2.564}, "Ta": {"anions_around": 5.542, "median_bond_angstrom": 1.953}}, "largest_force_left_ev_angstrom": 0.049, "structure_from_learned_potential": {"lattice_angstrom": [[11.451, 0.0, 0.0], [0.0, 11.451, 0.0], [0.0, 0.0, 11.451]], "sites_fractional": [["Ta", 0.4992, 0.7947, 0.1884], ["O", 0.5484, 0.5329, 0.7349], ["Ta", 0.5587, 0.9685, 0.6847], ["O", 0.589, 0.6994, 0.5685], ["O", 0.4819, 0.2953, 0.6721], ["O", 0.1181, 0.9618, 0.3682], ["Ta", 0.3866, 0.1925, 0.5504], ["Sr", 0.3896, 0.0132, 0.01], ["Ta", 0.9441, 0.5929, 0.7779], ["Ta", 0.635, 0.0908, 0.192], ["Ta", 0.755, 0.1199, 0.4855], ["Ta", 0.9427, 0.9096, 0.419], ["Ta", 0.182, 0.1903, 0.8127], ["O", 0.0171, 0.7495, 0.3929], ["O", 0.4718, 0.6102, 0.1561], ["O", 0.71, 0.5378, 0.0825], ["O", 0.2969, 0.4593, 0.7305], ["O", 0.102, 0.3233, 0.6685], ["Sr", 0.149, 0.171, 0.3041], ["O", 0.6125, 0.6731, 0.9062], ["O", 0.2523, 0.3246, 0.8971], ["O", 0.7845, 0.6216, 0.679], ["O", 0.3184, 0.3629, 0.5244], ["O", 0.4781, 0.7623, 0.357], ["O", 0.318, 0.5059, 0.0478], ["O", 0.3806, 0.5996, 0.5689], ["Ta", 0.1561, 0.6661, 0.3775], ["O", 0.8898, 0.0758, 0.4064], ["O", 0.958, 0.936, 0.2353], ["Ta", 0.9379, 0.2693, 0.7211], ["O", 0.0906, 0.5615, 0.262], ["O", 0.2616, 0.1308, 0.4719], ["O", 0.7069, 0.0317, 0.6225], ["O", 0.9308, 0.0532, 0.9834], ["O", 0.8679, 0.2037, 0.5955], ["Ta", 0.9003, 0.9088, 0.079], ["O", 0.8694, 0.7426, 0.134], ["O", 0.5401, 0.4568, 0.4985], ["O", 0.0189, 0.2593, 0.1245], ["O", 0.4334, 0.8563, 0.6353], ["Ta", 0.0725, 0.4263, 0.1672], ["O", 0.6718, 0.2647, 0.2349], ["O", 0.9041, 0.435, 0.2103], ["O", 0.307, 0.5708, 0.3402], ["Sr", 0.6036, 0.2536, 0.8811], ["O", 0.0587, 0.8717, 0.0555], ["O", 0.2249, 0.3705, 0.2132], ["Sr", 0.1925, 0.9638, 0.5797], ["O", 0.7638, 0.015, 0.135], ["O", 0.5219, 0.961, 0.2007], ["Ta", 0.1591, 0.4044, 0.5384], ["O", 0.0424, 0.1214, 0.7398], ["O", 0.5229, 0.4409, 0.9572], ["O", 0.7049, 0.276, 0.4704], ["O", 0.2171, 0.7668, 0.2462], ["O", 0.9703, 0.7412, 0.7343], ["O", 0.6458, 0.7626, 0.1327], ["Ta", 0.1357, 0.9028, 0.2101], ["O", 0.2161, 0.0764, 0.912], ["O", 0.475, 0.2342, 0.4132], ["O", 0.1275, 0.5644, 0.5145], ["O", 0.8251, 0.2166, 0.8362], ["Ta", 0.6417, 0.6743, 0.7225], ["O", 0.6569, 0.8406, 0.7431], ["Ta", 0.2348, 0.4882, 0.8904], ["Ta", 0.4768, 0.5874, 0.9814], ["O", 0.7888, 0.2983, 0.0434], ["O", 0.4761, 0.3902, 0.2497], ["Sr", 0.8854, 0.9423, 0.7552], ["O", 0.6938, 0.4764, 0.3167], ["O", 0.4116, 0.8037, 0.0558], ["Ta", 0.3555, 0.4858, 0.2127], ["O", 0.2914, 0.1534, 0.6952], ["Ta", 0.4188, 0.7425, 0.5118], ["Ta", 0.9243, 0.2158, 0.991], ["O", 0.4849, 0.0621, 0.5677], ["O", 0.524, 0.0459, 0.8168], ["Ta", 0.5852, 0.3532, 0.3836], ["O", 0.2328, 0.0192, 0.1659], ["O", 0.807, 0.842, 0.9486], ["O", 0.9874, 0.9292, 0.5718], ["O", 0.9083, 0.4342, 0.7112], ["O", 0.2587, 0.7755, 0.4783], ["O", 0.5549, 0.1464, 0.0618], ["Ta", 0.7618, 0.6931, 0.0232], ["O", 0.3546, 0.6146, 0.8746], ["O", 0.1008, 0.5526, 0.8156], ["O", 0.0306, 0.283, 0.8866], ["Ta", 0.4373, 0.4529, 0.6435], ["Ta", 0.7516, 0.409, 0.1729], ["Sr", 0.7613, 0.6432, 0.4445], ["O", 0.0865, 0.3406, 0.416], ["O", 0.6547, 0.0726, 0.3639], ["O", 0.8628, 0.6046, 0.9181], ["O", 0.1004, 0.4791, 0.0226], ["O", 0.7988, 0.842, 0.4289]]}, "structure_after_r2scan": {"lattice_angstrom": [[11.644, -0.059, 0.02], [-0.059, 11.396, -0.17], [0.02, -0.17, 11.405]], "sites_fractional": [["Ta", 0.5062, 0.7906, 0.1898], ["O", 0.5327, 0.5452, 0.7398], ["Ta", 0.5592, 0.9723, 0.6878], ["O", 0.5849, 0.7051, 0.5747], ["O", 0.475, 0.3031, 0.6771], ["O", 0.1135, 0.9708, 0.3641], ["Ta", 0.3902, 0.1919, 0.5493], ["Sr", 0.3928, 0.0052, 0.0087], ["Ta", 0.94, 0.592, 0.7747], ["Ta", 0.6362, 0.0884, 0.1921], ["Ta", 0.7488, 0.1181, 0.4875], ["Ta", 0.939, 0.9119, 0.4161], ["Ta", 0.1828, 0.1915, 0.8111], ["O", 0.025, 0.7562, 0.3909], ["O", 0.4728, 0.6085, 0.1586], ["O", 0.7195, 0.5302, 0.0852], ["O", 0.2826, 0.4674, 0.7181], ["O", 0.1029, 0.3209, 0.6677], ["Sr", 0.1726, 0.1742, 0.2995], ["O", 0.615, 0.6733, 0.9131], ["O", 0.2516, 0.3331, 0.8889], ["O", 0.7735, 0.618, 0.686], ["O", 0.3204, 0.3603, 0.5212], ["O", 0.4831, 0.7629, 0.3587], ["O", 0.314, 0.5159, 0.047], ["O", 0.3798, 0.6028, 0.5636], ["Ta", 0.1572, 0.6674, 0.3792], ["O", 0.8791, 0.0734, 0.4039], ["O", 0.9559, 0.9338, 0.2336], ["Ta", 0.9425, 0.2675, 0.7183], ["O", 0.0909, 0.5556, 0.2685], ["O", 0.277, 0.117, 0.4653], ["O", 0.708, 0.0276, 0.624], ["O", 0.9301, 0.049, 0.9786], ["O", 0.8677, 0.2001, 0.5948], ["Ta", 0.9, 0.9059, 0.0769], ["O", 0.8709, 0.7408, 0.1324], ["O", 0.54, 0.4565, 0.5031], ["O", 0.0223, 0.2565, 0.1215], ["O", 0.4327, 0.8641, 0.6373], ["Ta", 0.0745, 0.4229, 0.1659], ["O", 0.6732, 0.2615, 0.2386], ["O", 0.9079, 0.4306, 0.2139], ["O", 0.3066, 0.5721, 0.337], ["Sr", 0.6022, 0.2591, 0.8895], ["O", 0.0565, 0.8706, 0.0527], ["O", 0.2268, 0.3704, 0.2049], ["Sr", 0.1854, 0.9678, 0.5764], ["O", 0.7638, 0.0141, 0.1331], ["O", 0.5218, 0.9578, 0.1975], ["Ta", 0.166, 0.4092, 0.5458], ["O", 0.0457, 0.1186, 0.7373], ["O", 0.5179, 0.45, 0.9589], ["O", 0.6983, 0.2745, 0.4768], ["O", 0.2128, 0.7643, 0.2421], ["O", 0.9621, 0.7395, 0.7285], ["O", 0.6521, 0.7571, 0.1444], ["Ta", 0.1325, 0.8996, 0.209], ["O", 0.2245, 0.083, 0.9109], ["O", 0.4753, 0.2315, 0.4095], ["O", 0.1307, 0.5681, 0.5154], ["O", 0.8309, 0.2166, 0.835], ["Ta", 0.6362, 0.6788, 0.73], ["O", 0.652, 0.8461, 0.7522], ["Ta", 0.2273, 0.4956, 0.889], ["Ta", 0.4669, 0.597, 0.9806], ["O", 0.7918, 0.29, 0.0472], ["O", 0.475, 0.3908, 0.2533], ["Sr", 0.8825, 0.9422, 0.7536], ["O", 0.6951, 0.4728, 0.3206], ["O", 0.4304, 0.7889, 0.0459], ["Ta", 0.3576, 0.4854, 0.2107], ["O", 0.2885, 0.1556, 0.6896], ["Ta", 0.4193, 0.7462, 0.512], ["Ta", 0.9258, 0.2123, 0.9877], ["O", 0.4966, 0.072, 0.5723], ["O", 0.5234, 0.0532, 0.8203], ["Ta", 0.5843, 0.3512, 0.3849], ["O", 0.2361, 0.0092, 0.1631], ["O", 0.8058, 0.8349, 0.9494], ["O", 0.9836, 0.9342, 0.5693], ["O", 0.9116, 0.4328, 0.704], ["O", 0.2626, 0.7799, 0.4767], ["O", 0.5543, 0.1437, 0.0651], ["Ta", 0.762, 0.6862, 0.0252], ["O", 0.3462, 0.6183, 0.872], ["O", 0.0942, 0.5584, 0.8177], ["O", 0.0326, 0.2829, 0.886], ["Ta", 0.4305, 0.4576, 0.6432], ["Ta", 0.758, 0.4044, 0.1772], ["Sr", 0.7463, 0.6405, 0.451], ["O", 0.0999, 0.3388, 0.4207], ["O", 0.6508, 0.068, 0.3635], ["O", 0.8621, 0.5994, 0.917], ["O", 0.1003, 0.4814, 0.0236], ["O", 0.8015, 0.836, 0.4277]]}, "run_times": ["r²SCAN and HSE06 on the channel's crystal in our DFT code (4 atoms): 11 s on 16 vCPUs (Intel Xeon).", "melt, quench and vibrations of the glass with PET-MAD, 6 runs (96 atoms): 1,939 to 2,238 s each on 4 vCPUs (AMD EPYC).", "r²SCAN relaxation of the glass in our DFT code, 6 runs (96 atoms): 175 to 608 s each on 16 vCPUs (AMD EPYC, Intel Xeon).", "levels of the glass in our DFT code, once with HSE06 and twice with dielectric-dependent PBE0, 6 runs (96 atoms): 215 to 542 s each on 16 vCPUs (AMD EPYC, Intel Xeon).", "melt and quench of the insulator on the channel with PET-MAD, 10 runs (273 atoms): 1,073 to 4,986 s each on 16 vCPUs (AMD EPYC).", "r²SCAN relaxation of the stack in our DFT code, 10 runs (363 atoms): 387 to 642 s each on 16 vCPUs (AMD EPYC, Intel Xeon)."]}